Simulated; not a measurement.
{"formula": "BeSe", "space_group": "P4_2/mnm", "property": "band gap", "method": {"name": "HSE06, without phonons or spin–orbit coupling, but for the values that name the coupling", "program": "dft", "known_error": "In our tests on 150 semiconductors to which it gave 1 to 4 eV, HSE06 missed the measured gap by 0.3 eV on average, and was up to about 1 eV too narrow in ionic ones."}, "notes": ["HSE06's band edges were sought on its k-mesh, at points where the ground state's bands lie at or near their edges, and where its own levels pointed to a narrower gap. So a place that symmetry doesn't fix is usually taken from those bands, and is only rough.", "The change that spin–orbit coupling makes to the gap is from HSE06 made self-consistent with it.", "In our tests on 16 gaps under 4 eV, HSE06 with the coupling was 0.2 eV narrower than measured on average, and it can be 1 eV narrower in an ionic crystal.", "Coordinates of k are in the reciprocal axes of the conventional cell."], "structure": {"cell": {"a": 6.267, "c": 3.666}, "sites": [["Be", "4f", 0.1691, 0.1691, 0], ["Se", "4g", 0.191, 0.809, 0]], "relaxed_in": "r²SCAN", "starting_structure": "a calculated one from the Alexandria database"}, "values": {"band_gap_eV": 3.73, "gap_type": "indirect", "valence_top_at": "near k = (0.06, 0.06, 0)", "conduction_bottom_at": "near k = (0, 0, 0.3)", "least_direct_gap_eV": 4.28, "least_direct_gap_at": "near k = (0.05, 0.05, 0)", "band_gap_with_spin_orbit_eV": 3.6, "valence_top_with_spin_orbit_at": "Γ", "least_direct_gap_with_spin_orbit_eV": 4.13}, "measured": ["Measured on BeSe (F-43m): band gap 4.0 eV.", "Measured on BeSe (F-43m): band gap 4.2 eV.", "Measured on BeSe (zincblende, F-43m): smallest direct gap 5.5 eV (direct gap at zone centre)."], "ground_state": {"method": "r²SCAN", "program": "dft", "energy_above_hull_meV_per_atom": 62, "band_gap_eV": 3.33, "magnetic_order": "none"}, "notes_on_the_results": {"notes": ["The remaining notes are on the crystal's structure and ground state.", "The crystal lies 62 meV per atom above another structure of this formula, one from the Materials Project in space group F-43m."]}, "run_times": {"this_property": ["HSE06 single point with band energies (8 atoms, 45 k-points, bands at 5 k-points): 13 s on 16 vCPUs (AMD EPYC).", "r²SCAN+SOC single point with band energies (8 atoms, 48 k-points, with a search for the band edges over many further k-points): 7 s on 16 vCPUs (AMD EPYC).", "HSE06+SOC single point with band energies (8 atoms, 45 k-points, bands at 3 k-points): 65 s on 16 vCPUs (AMD EPYC).", "Together these used 23 vCPU-minutes."]}}